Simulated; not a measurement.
{"formula": "CrSeBr", "space_group": "Pmmn", "property": "effective masses", "method": {"name": "r²SCAN+rVV10 without spin–orbit coupling or phonons, as the bare bands' conductivity masses, averaged over each edge's carriers at 300 K", "program": "The DFT code and BoltzTraP2 26.3.1", "known_error": "We have no test on magnets, whose masses depend strongly on the functional."}, "notes": ["The layers lie in the ab plane.", "A carrier's mass is the harmonic mean over directions.", "The distance to the next band is the least at one k-point, among the states within 0.1 eV of the edge.", "A density-of-states mass is that of one band with both spins which would hold as many carriers.", "The moments are held in their order, which a real crystal may have lost at 300 K. Another order, even of nearly the same energy, can halve or double a heavy mass.", "Coordinates of k are in the reciprocal axes of the conventional cell.", "The remaining notes are on the crystal's structure and ground state.", "Without a U, the gap in r²SCAN+rVV10 of a compound with moments on an open d shell can be several times too narrow.", "r²SCAN+rVV10 can choose the wrong magnetic order, or give one to a crystal that really has none."], "caution": "Some of these results are doubtful; see the notes after them.", "values": {"electron_mass_mₑ": 0.62, "electron_masses_by_direction_mₑ": {"along b": 0.22, "along a": 6.0, "along c": 12}, "electron_mass_within_layers_mₑ": 0.42, "electron_density_of_states_mass_mₑ": 2.1, "effective_density_of_conduction_states_at_300_K_per_cm3": 7.7e+19, "conduction_bottom_at": "zone-boundary point k = (0, 0, 0.5)", "distance_to_the_next_conduction_band_of_its_spin_eV": 0.0, "distance_to_the_conduction_bottom_of_the_other_spin_eV": 1.43, "hole_mass_mₑ": 0.23, "hole_masses_by_direction_mₑ": {"along b": 0.079, "along a": 3.2, "along c": 4.8}, "hole_mass_within_layers_mₑ": 0.15, "hole_density_of_states_mass_mₑ": 0.73, "effective_density_of_valence_states_at_300_K_per_cm3": 1.6e+19, "valence_top_at": "Γ", "distance_to_the_next_valence_band_of_its_spin_eV": 0.14, "distance_to_the_valence_top_of_the_other_spin_eV": 0.09}, "structure": {"origin_choice": 2, "cell": {"a": 3.613, "b": 5.032, "c": 7.791}, "sites": [["Cr", "2a", 0.25, 0.25, 0.1367], ["Se", "2b", 0.25, 0.75, 0.0866], ["Br", "2b", 0.25, 0.75, 0.639]], "relaxed_in": "r²SCAN+rVV10", "starting_structure": "a calculated one, made by putting other elements into a structure from the Materials Project or the Crystallography Open Database and relaxing it with the learned potential PET-OMat"}, "ground_state": {"method": "r²SCAN+rVV10", "program": "dft", "energy_above_hull_meV_per_atom": 9, "magnetic_order": "ferromagnetic", "kind_of_order_is_decided_in_this_method": false}, "notes_on_the_results": {"notes": ["HSE06 puts the conduction bottom near k = (0, 0, 0.2), so the electrons' masses may differ from these.", "The gap of these bands, 0.51 eV, is well under HSE06's, 1.06, but HSE06 can overstate the gaps of such compounds, so either may be the nearer.", "The real crystal may be a metal, without these band edges.", "The remaining notes are on the crystal's structure and ground state.", "The crystal lies 9 meV per atom above another structure of this formula, one from our own calculations in space group P3m1.", "The magnetic order is undecided, since the lowest states are too close to rank with confidence.", "The gap depends on the order: in r²SCAN+rVV10 and on the same k-points, another state, with opposed spins and no net moment, has a gap that is 0.15 eV wider."]}, "run_times": {"this_property": ["r²SCAN+rVV10 single point with band energies, 6 runs (6 atoms, 280 k-points, spin-polarised): from 11 s (bands at 211 k-points) to 25 s (bands at 320 k-points) on 16 vCPUs (Intel Xeon), summing to 96 s.", "r²SCAN+rVV10 single point with band energies (6 atoms, 280 k-points, bands at 1 k-point, spin-polarised): 24 s on 4 vCPUs (Intel Xeon).", "BoltzTraP2, band interpolation and Boltzmann transport (6 atoms, 7 bands, 750 irreducible k-points): 42 s on 4 vCPUs (AMD EPYC).", "Together these used 30 vCPU-minutes."]}}